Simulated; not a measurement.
{"formula": "Cs2AgVS4", "space_group": "Fddd", "property": "relaxed structure and ground state", "method": {"name": "revPBE+D3", "program": "dft", "in_general": "The crystal is relaxed with density functional theory in a plane-wave PAW code, using revPBE+D3, with spin. That is revPBE, a GGA functional, with the D3(BJ) correction for dispersion forces. DFT starts from a learned potential's guess (PET-MAD or PET-OMat) where that lies near the starting structure, and from the starting structure too where the guess goes far. A few collinear magnetic orders are tried wherever a moment survives, and the relaxation keeps the starting symmetry unless such an order lowers it. All this is at 0 K, for perfectly ordered crystals, without zero-point energy, spin–orbit coupling or a Hubbard U."}, "structure": {"origin_choice": 2, "cell": {"a": 5.784, "b": 14.064, "c": 24.065}, "sites": [["Cs", "16g", 0.125, 0.125, 0.4457], ["Ag", "8a", 0.125, 0.125, 0.125], ["V", "8b", 0.125, 0.125, 0.625], ["S", "32h", 0.0801, 0.2826, 0.9287]], "relaxed_in": "revPBE+D3", "starting_structure": "a measured one from the Crystallography Open Database", "before_relaxation": {"space_group": "Fddd", "origin_choice": 2, "cell": {"a": 5.846, "b": 13.943, "c": 24.241}, "sites": [["Cs", "16g", 0.125, 0.125, 0.446], ["Ag", "8a", 0.125, 0.125, 0.125], ["V", "8b", 0.125, 0.125, 0.625], ["S", "32h", 0.0788, 0.2821, 0.9278]]}}, "values": {"volume_Å3_per_atom": 30.59, "density_g_per_cm3": 3.75, "formation_energy_eV_per_atom": -0.931, "band_gap_eV": 1.44, "least_direct_gap_eV": 1.6, "magnetic_order": "none"}, "measured": ["Measured at an unlisted temperature: a = 5.846 Å, b = 13.943 Å and c = 24.241 Å (Tillinski et al., Zeitschrift für anorganische und allgemeine Chemie, 1998; COD 1509287). The relaxed volume is 0.9% smaller. In the measured cell, the relaxed fractional coordinates put every atom within 0.03 Å of its measured place."], "notes_on_the_results": {"notes": ["Relaxed Cs₂AgVS₄: space group Fddd, 16 atoms in the primitive cell, 30.59 Å³ per atom, 3.75 g/cm³", "Neighbours: Cs has 8 S at 3.47 to 3.87 Å. Ag has 4 S at 2.50 Å and 2 V at 2.89 Å [AgS₄ tetrahedron, angles 94 to 118°]. V has 4 S at 2.18 Å and 2 Ag at 2.89 Å [VS₄ tetrahedron, angles 107 to 114°]. S has 1 V at 2.18 Å, 1 Ag at 2.50 Å (V–S–Ag 76°) and 4 Cs at 3.47 to 3.87 Å.", "Formation energy: −0.931 eV per atom, from bcc Cs (space group Im-3m), fcc Ag (space group Fm-3m), bcc V (space group Im-3m) and orthorhombic S₈ (space group Fddd).", "Magnetism: no moments survive from a start with parallel spins.", "Band gap (revPBE+D3): 1.44 eV, indirect, from a point near k = (0.52, 0, 0.06) to Γ. The least direct gap is 1.60 eV, at a point near k = (0.5, 0, 0.05). Here k is in the reciprocal axes of the conventional cell."]}, "run_times": {"this_calculation": ["revPBE+D3 single point, 2 runs (16 atoms): 20 s (20 k-points, spin-polarised) and 25 s (80 k-points) on 4 vCPUs (AMD EPYC).", "revPBE+D3 relaxation (16 atoms, 20 k-points, 6 steps): 27 s on 4 vCPUs (AMD EPYC).", "revPBE+D3 single point with band energies, 2 runs (16 atoms, 20 k-points): 27 s (bands at 45 k-points) and 39 s (bands at 35 k-points) on 4 vCPUs (AMD EPYC).", "revPBE+D3 single point with band energies (16 atoms, 20 k-points, bands at 60 k-points): 11 s on 16 vCPUs (AMD EPYC).", "s-dftd3, D3 dispersion energies at several volumes (16 atoms): 1 s on 4 vCPUs (AMD EPYC).", "Together these used 12 vCPU-minutes."]}}